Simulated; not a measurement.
{"formula": "La3TaO7", "space_group": "Cmcm", "property": "core-level binding energy in X-ray photoemission", "of": {"line": "Ta 4f7/2"}, "method": {"name": "HSE06 without the valence electrons' spin–orbit coupling, with a core electron taken out of one atom in a supercell of 88 atoms, and the valence electrons relaxed (ΔSCF)", "program": "dft", "known_error": "In our tests without moments, this calculation in HSE06 put 15 measured lines of elements past Ti too low by 0.4 to 2.8 eV, so only differences between one element's crystals should be set against measurements."}, "notes": ["The hole leaves the supercell charged. The DFT code adds 0.42 eV for its periodic images, with the electrons' permittivity of 4.4 to 4.5 that it gives in r²SCAN.", "Counted from the valence band's top, an energy tells as much of that top as of the atom's charge, and a spectrum that is counted from the Fermi level would lie higher.", "By the DFT code's own estimate, its PAW data for the atom with the hole could move these energies by up to 0.25 eV.", "The energies are the calculation's own, with no measured line to set their scale. In the supercell, the DFT code's search for a lower state of the electrons was off. Satellites, vibrations and surfaces are left out.", "The remaining notes are on the crystal's structure and ground state.", "In a wide-gap oxide of Ti, V, Nb, Ta, Mo or W, the gap in r²SCAN is typically 0 to 15% below the measured edge of absorption, by our tests."], "values": {"binding_energy_from_the_valence_band_top_eV": 22.74, "counted_from": "the valence band's top"}, "structure": {"cell": {"a": 11.198, "b": 7.58, "c": 7.778}, "sites": [["La", "4a", 0, 0, 0], ["La", "8g", 0.227, 0.2982, 0.25], ["Ta", "4b", 0, 0.5, 0], ["O", "4c", 0, 0.4375, 0.25], ["O", "8g", 0.1301, 0.0246, 0.25], ["O", "16h", 0.1242, 0.315, 0.533]], "relaxed_in": "r²SCAN", "starting_structure": "a calculated one from the Materials Project"}, "ground_state": {"method": "r²SCAN", "program": "dft", "energy_above_hull_meV_per_atom": 0, "magnetic_order": "none"}, "notes_on_the_results": {"notes": ["The same calculation in plain r²SCAN gives 23.79 eV. Part of that difference is the core's own, and alike in all of the element's crystals."]}, "run_times": {"this_property": ["HSE06 single point (22 atoms, 16 k-points): 18 s on 16 vCPUs (AMD EPYC).", "r²SCAN DFPT permittivity and Born charges with their ground state (22 atoms, 36 k-points, 36-point k-mesh for the density and further k-points of its own for the field's response): 22 s on 16 vCPUs (AMD EPYC).", "pydefect, image-charge correction: 2 s on 4 vCPUs (AMD EPYC).", "HSE06 ΔSCF core-level binding energy from a ground state and a spin-polarised core-hole run (88 atoms, 4 k-points): 51 min on 32 vCPUs (Intel Xeon).", "r²SCAN single point (22 atoms, 16 k-points): 7 s on 4 vCPUs (AMD EPYC).", "r²SCAN ΔSCF core-level binding energy from a ground state and a spin-polarised core-hole run (88 atoms, 4 k-points): 1.8 min on 16 vCPUs (AMD EPYC).", "Together these used 28 vCPU-hours."]}}